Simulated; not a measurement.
{"material": "AgTa₀.₇₅Sb₀.₂₅O₃/KTaO₃ on DyScO₃(001)", "family": "junctions of perovskite oxides", "design": {"substrate": "DyScO3", "face": "001", "first": "AgTa0.75Sb0.25O3", "second": "KTaO3"}, "junction": "AgTa₀.₇₅Sb₀.₂₅O₃/KTaO₃ on DyScO₃(001)", "structure": "perovskite", "substrate": "DyScO₃", "face": "(001)", "method": {"program": "dft", "version": "0.2.0 for most permittivities and relaxations of superlattices", "settings": "PAW at 520 eV. Each layer is relaxed in r²SCAN as a strained bulk crystal. Its band edges are those of a dielectric-dependent hybrid, which is PBE0 with its share of exact exchange set once to the inverse of the layer's electronic permittivity in r²SCAN. r²SCAN adds the shifts from a finer k-mesh and from spin–orbit coupling. The potentials at the atoms of an r²SCAN superlattice line up the two layers, whose middles are held while the interfaces relax, and the barriers are the mean of its two interfaces'."}, "check_against_measurements": {"summary": "The barrier for holes was compared with five measured junctions (Schafranek et al., 2011; Treske et al., 2015; Baniecki et al., 2017; Kim et al., 2019; Hoffmann et al., 2026), which are too few for a verdict. Two of the five are photoemission values that their authors think 0.3 and 0.4 eV too small, and two more junctions were left out since laboratories disagree. Its mean error was 0.58 eV in a value, more than the measured values' mean size of 0.34 eV, and 0.43 eV in a change between two junctions, which beats predicting no change (0.73 eV) only through one of the five. Two barriers calculated as 1.1 eV were measured as 0.16 and 0.30 eV, and one calculated as −0.54 eV as 0.15 eV. HSE06, which hadn't been chosen beforehand, did better on the same five, with 0.37 eV in a value and 0.16 eV in a change. The barrier for electrons did worse than predicting no change, with a mean error of 1.2 eV on six junctions, whose values were derived from valence offsets and gaps, or from tunnelling fits that their authors call underestimates (Kim et al., 2017 and 2019; Cho et al., 2021). Alloys and the gaps are unchecked.", "properties": {"barrier for holes": {"bar": "missed, with too few cases, an error in a change of 0.43 eV, against a bar of 0.35 and 0.73 for predicting no change, and an error in a value of 0.58 eV, against a bar of 0.17", "least_change_taken_as_resolved": "0.75 eV"}}, "failed": {"barrier for electrons": "an error in a change of 0.83 eV, against a bar of 0.13 and 0.27 for predicting no change"}}, "warnings": "An alloy is one small ordered cell, the interfaces are undoped, and the atoms don't vibrate. Whether a layer could be grown, or would relax its strain, separate or take another structure, is untested. Each bulk layer keeps a centre of inversion, so a ferroelectric is calculated unpolarised. The superlattice's free planes can polarise. In five junctions with a titanate, barring their moves in the plane changed the r²SCAN line-up by up to 0.05 eV. Relaxed in the DFT code's r²SCAN, eleven alloys' lattice constants lay from 0.1% below to 0.8% above the interpolated ones, so an alloy's strains can be out by that much. Two B cations in equal amounts are in rock-salt order, whose gap may be far from a random alloy's. The layers share an AO plane at one interface and a BO₂ plane at the other, and the barriers are the mean of the two. Those planes leave no charge even where the cations' valences differ, so any electron gas is left out.", "definitions": "The barrier for electrons is the second layer's conduction edge less the first's, and that for holes is the first's valence edge less the second's. Of the four methods, the last is the result, and the only one that the check against measurements speaks of. The substrate only sets the lattice in the plane. Strain is positive under tension, against a lattice that in an alloy is interpolated linearly between calculated ones.", "barriers_from_the_first_layer_into_the_second_eV": {"r²SCAN": {"electrons": -0.206, "holes": 0.528}, "HSE06": {"electrons": -0.208, "holes": 0.374}, "dielectric-dependent hybrid": {"electrons": -0.151, "holes": 0.552}, "that hybrid with spin–orbit coupling": {"electrons": -0.257, "holes": 0.643}}, "calculated_alignment": "staggered (type II)", "layers": [{"material": "AgTa₀.₇₅Sb₀.₂₅O₃", "is_an_ordered_model_of_an_alloy": true, "strains_along_the_cell_vectors_in_the_plane_percent": [0.38, 0.38], "principal_strains_in_the_plane_percent": [0.38, 0.38], "strain_along_the_growth_percent": -0.39, "mean_bonds_A": {"Ta–O": 1.991, "Sb–O": 1.989}, "mean_B_O_B_angles_degrees": {"in the plane": 161.8, "across the plane": 159.7}, "electronic_permittivity_r2scan": 5.53, "share_of_exact_exchange": 0.181, "orbitals_of_the_edges_r2scan": {"valence": {"O 2p": 0.419, "Ag 4d": 0.575}, "conduction": {"O 2s": 0.013, "Ta 5d": 0.922, "Ag 5s": 0.034, "Ag 4d": 0.023}}, "gap_eV": {"r²SCAN": 2.34, "HSE06": 3.454, "dielectric-dependent hybrid": 3.569, "that hybrid with spin–orbit coupling": 3.439}, "structure_before_relaxing_A": {"symbols": ["O", "O", "O", "O", "O", "O", "O", "O", "O", "O", "O", "O", "Ta", "Ta", "Ta", "Sb", "Ag", "Ag", "Ag", "Ag"], "cell": [[5.567, 0.0, 0.0], [0.0, 5.567, 0.0], [0.0, 0.0, 7.825235]], "positions": [[1.252575, 1.530925, -0.195637], [4.036075, 1.252575, 0.195637], [1.530925, 4.314425, -0.195637], [4.314425, 4.036075, 0.195637], [0.278342, 0.0, 1.956309], [2.505158, 2.7835, 1.956309], [1.252575, 1.530925, 4.108254], [4.036075, 1.252575, 3.716981], [1.530925, 4.314425, 4.108254], [4.314425, 4.036075, 3.716981], [-0.278342, 0.0, 5.868926], [3.061842, 2.7835, 5.868926], [0.0, 0.0, 0.0], [2.7835, 2.7835, 0.0], [0.0, 0.0, 3.912618], [2.7835, 2.7835, 3.912618], [2.7835, 0.0, 1.956309], [0.0, 2.7835, 1.956309], [2.7835, 0.0, 5.868926], [0.0, 2.7835, 5.868926]]}, "structure_after_relaxing_A": {"symbols": ["O", "O", "O", "O", "O", "O", "O", "O", "O", "O", "O", "O", "Ta", "Ta", "Ta", "Sb", "Ag", "Ag", "Ag", "Ag"], "cell": [[5.567, 0.0, 0.0], [0.0, 5.567, 0.0], [-0.003666, -0.101936, 7.812787]], "positions": [[1.520006, 1.160109, 7.579656], [4.305672, 1.522834, 0.23453], [1.257662, 3.942229, 7.578257], [4.043328, 4.304955, 0.233132], [0.333373, -0.027389, 1.955194], [2.417546, 2.759564, 1.959011], [1.245253, 1.48827, 4.163603], [4.022837, 1.196564, 3.646586], [1.540497, 4.2685, 4.166202], [4.318081, 3.976794, 3.649185], [5.229961, -0.074547, 5.857594], [3.145788, 2.7055, 5.853777], [0.0, 0.0, -0.0], [2.7835, 2.7835, 0.0], [-0.001833, -0.050968, 3.906394], [2.781667, 2.732532, 3.906394], [2.77553, -0.029087, 1.942438], [-0.00947, 2.747746, 1.951319], [2.787804, -0.07285, 5.870349], [0.005804, 2.717317, 5.861468]]}}, {"material": "KTaO₃", "is_an_ordered_model_of_an_alloy": false, "strains_along_the_cell_vectors_in_the_plane_percent": [-1.35, -1.35], "principal_strains_in_the_plane_percent": [-1.35, -1.35], "strain_along_the_growth_percent": 0.5, "mean_bonds_A": {"Ta–O": 1.98}, "mean_B_O_B_angles_degrees": {"in the plane": 179.9, "across the plane": 180.0}, "electronic_permittivity_r2scan": 4.88, "share_of_exact_exchange": 0.205, "orbitals_of_the_edges_r2scan": {"valence": {"O 2p": 1.0}, "conduction": {"Ta 5d": 1.0}}, "gap_eV": {"r²SCAN": 2.662, "HSE06": 3.62, "dielectric-dependent hybrid": 3.97, "that hybrid with spin–orbit coupling": 3.824}, "structure_before_relaxing_A": {"symbols": ["O", "O", "O", "O", "O", "O", "O", "O", "O", "O", "O", "O", "Ta", "Ta", "Ta", "Ta", "K", "K", "K", "K"], "cell": [[5.567, 0.0, 0.0], [0.0, 5.567, 0.0], [0.0, 0.0, 8.045188]], "positions": [[1.252575, 1.530925, -0.20114], [4.036075, 1.252575, 0.20114], [1.530925, 4.314425, -0.20114], [4.314425, 4.036075, 0.20114], [0.278336, 0.0, 2.011297], [2.505164, 2.7835, 2.011297], [1.252575, 1.530925, 4.223734], [4.036075, 1.252575, 3.821454], [1.530925, 4.314425, 4.223734], [4.314425, 4.036075, 3.821454], [-0.278336, 0.0, 6.033891], [3.061836, 2.7835, 6.033891], [0.0, 0.0, 0.0], [2.7835, 2.7835, 0.0], [0.0, 0.0, 4.022594], [2.7835, 2.7835, 4.022594], [2.7835, 0.0, 2.011297], [0.0, 2.7835, 2.011297], [2.7835, 0.0, 6.033891], [0.0, 2.7835, 6.033891]]}, "structure_after_relaxing_A": {"symbols": ["O", "O", "O", "O", "O", "O", "O", "O", "O", "O", "O", "O", "Ta", "Ta", "Ta", "Ta", "K", "K", "K", "K"], "cell": [[5.567, 0.0, 0.0], [0.0, 5.567, 0.0], [0.0, 0.0, 8.019799]], "positions": [[1.390608, 1.39288, 8.0192], [4.174108, 1.39062, 0.000599], [1.392892, 4.17638, 8.0192], [4.176392, 4.17412, 0.000599], [0.000691, 0.000161, 2.00495], [2.782809, 2.783661, 2.00495], [1.390608, 1.39288, 4.010499], [4.174108, 1.39062, 4.0093], [1.392892, 4.17638, 4.010499], [4.176392, 4.17412, 4.0093], [5.566309, -0.000161, 6.014849], [2.784191, 2.783339, 6.014849], [0.0, -0.0, 0.0], [2.7835, 2.7835, 0.0], [0.0, -0.0, 4.009899], [2.7835, 2.7835, 4.009899], [2.783471, -7e-06, 2.00495], [2.9e-05, 2.783493, 2.00495], [2.783529, 7e-06, 6.014849], [-2.9e-05, 2.783507, 6.014849]]}}], "superlattice": {"thicknesses_A": {"AgTa₀.₇₅Sb₀.₂₅O₃": 21.5, "KTaO₃": 26.1}, "atoms_held": [1, 3, 6, 8, 11, 14, 17, 20, 23, 26, 29, 31, 34, 36, 39, 42, 45, 48, 51, 53, 56, 59, 63, 66, 70, 73, 76, 79, 82, 85, 89, 92, 95, 98, 102, 105, 108, 111, 115, 118], "structure_before_relaxing_A": {"symbols": ["O", "O", "O", "O", "O", "O", "O", "O", "O", "O", "O", "O", "O", "O", "O", "O", "O", "O", "O", "O", "O", "O", "O", "O", "O", "O", "O", "O", "O", "O", "O", "O", "O", "Ta", "Ta", "Ta", "Ta", "Ta", "Ta", "Ta", "Ta", "Sb", "Sb", "Sb", "Ag", "Ag", "Ag", "Ag", "Ag", "Ag", "Ag", "Ag", "Ag", "Ag", "Ag", "O", "O", "O", "O", "O", "O", "O", "O", "O", "O", "O", "O", "O", "O", "O", "O", "O", "O", "O", "O", "O", "O", "O", "O", "O", "O", "O", "O", "O", "O", "O", "O", "O", "O", "O", "O", "O", "O", "O", "Ta", "Ta", "Ta", "Ta", "Ta", "Ta", "Ta", "Ta", "Ta", "Ta", "Ta", "Ta", "Ta", "K", "K", "K", "K", "K", "K", "K", "K", "K", "K", "K", "K", "K"], "cell": [[5.567, 0.0, 0.0], [0.0, 5.567, 0.0], [-0.010082, -0.280324, 47.549511]], "positions": [[1.513591, 0.981721, 47.31638], [1.520006, 1.160109, 7.579656], [1.51634, 1.058173, 15.392443], [4.302006, 1.420898, 8.047317], [4.29834, 1.318962, 15.860104], [1.251247, 3.763841, 47.314981], [1.257662, 3.942229, 7.578257], [1.253996, 3.840293, 15.391044], [4.039662, 4.203019, 8.045919], [4.035996, 4.101083, 15.858706], [0.333373, 5.539611, 1.955194], [0.329707, 5.437675, 9.767981], [0.326041, 5.335739, 17.580768], [2.417546, 2.759564, 1.959011], [2.41388, 2.657628, 9.771798], [2.410214, 2.555692, 17.584585], [1.245253, 1.48827, 4.163603], [1.241587, 1.386334, 11.97639], [1.237921, 1.284398, 19.789177], [4.022837, 1.196564, 3.646586], [4.019171, 1.094628, 11.459373], [4.015505, 0.992692, 19.27216], [1.540497, 4.2685, 4.166202], [1.536831, 4.166564, 11.978989], [1.533165, 4.064628, 19.791776], [4.318081, 3.976794, 3.649185], [4.314415, 3.874858, 11.461972], [4.310749, 3.772922, 19.274759], [5.229961, 5.492453, 5.857594], [5.226295, 5.390517, 13.670381], [3.145788, 2.7055, 5.853777], [3.142122, 2.603564, 13.666564], [3.138456, 2.501628, 21.479351], [0.0, 0.0, -0.0], [5.563334, 5.465064, 7.812787], [5.559668, 5.363128, 15.625574], [2.779834, 2.681564, 7.812787], [2.776168, 2.579628, 15.625574], [5.565167, 5.516032, 3.906394], [5.561501, 5.414096, 11.719181], [5.557835, 5.31216, 19.531968], [2.781667, 2.732532, 3.906394], [2.778001, 2.630596, 11.719181], [2.774335, 2.52866, 19.531968], [2.77553, 5.537913, 1.942438], [2.771864, 5.435977, 9.755225], [2.768198, 5.334041, 17.568012], [5.55753, 2.747746, 1.951319], [5.553864, 2.64581, 9.764106], [5.550198, 2.543874, 17.576893], [2.787804, 5.49415, 5.870349], [2.784138, 5.392214, 13.683136], [0.005804, 2.717317, 5.861468], [0.002138, 2.615381, 13.674255], [-0.001528, 2.513445, 21.487042], [1.380526, 1.112556, 23.489515], [1.380526, 1.112556, 31.509314], [1.380526, 1.112556, 39.529113], [4.164027, 1.110296, 23.490713], [4.164027, 1.110296, 31.510512], [4.164027, 1.110296, 39.530311], [4.174108, 1.39062, 0.000599], [1.38281, 3.896056, 23.489515], [1.38281, 3.896056, 31.509314], [1.38281, 3.896056, 39.529113], [4.16631, 3.893796, 23.490713], [4.16631, 3.893796, 31.510512], [4.16631, 3.893796, 39.530311], [4.176392, 4.17412, 0.000599], [5.55761, 5.286837, 25.495064], [5.55761, 5.286837, 33.514863], [5.55761, 5.286837, 41.534662], [2.772728, 2.503337, 25.495064], [2.772728, 2.503337, 33.514863], [2.772728, 2.503337, 41.534662], [1.380526, 1.112556, 27.500613], [1.380526, 1.112556, 35.520412], [1.380526, 1.112556, 43.540211], [4.164027, 1.110296, 27.499414], [4.164027, 1.110296, 35.519213], [4.164027, 1.110296, 43.539012], [1.38281, 3.896056, 27.500613], [1.38281, 3.896056, 35.520412], [1.38281, 3.896056, 43.540211], [4.16631, 3.893796, 27.499414], [4.16631, 3.893796, 35.519213], [4.16631, 3.893796, 43.539012], [5.556228, 5.286515, 21.485164], [5.556228, 5.286515, 29.504963], [5.556228, 5.286515, 37.524762], [5.556228, 5.286515, 45.544561], [2.77411, 2.503015, 29.504963], [2.77411, 2.503015, 37.524762], [2.77411, 2.503015, 45.544561], [5.556919, 5.286676, 23.490114], [5.556918, 5.286676, 31.509913], [5.556918, 5.286676, 39.529712], [2.773418, 2.503176, 23.490114], [2.773418, 2.503176, 31.509913], [2.773418, 2.503176, 39.529712], [2.7835, 2.7835, 0.0], [5.556919, 5.286676, 27.500013], [5.556919, 5.286676, 35.519812], [5.556918, 5.286676, 43.539611], [2.773418, 2.503176, 27.500013], [2.773418, 2.503176, 35.519812], [2.773418, 2.503176, 43.539611], [2.77339, 5.286669, 25.495064], [2.77339, 5.286669, 33.514863], [2.77339, 5.286669, 41.534662], [5.556948, 2.503169, 25.495064], [5.556948, 2.503169, 33.514863], [5.556948, 2.503169, 41.534662], [2.773447, 5.286683, 21.485164], [2.773447, 5.286683, 29.504963], [2.773447, 5.286683, 37.524762], [2.773447, 5.286683, 45.544561], [5.55689, 2.503183, 29.504963], [5.55689, 2.503183, 37.524762], [5.55689, 2.503183, 45.544561]]}, "structure_after_relaxing_A": {"symbols": ["O", "O", "O", "O", "O", "O", "O", "O", "O", "O", "O", "O", "O", "O", "O", "O", "O", "O", "O", "O", "O", "O", "O", "O", "O", "O", "O", "O", "O", "O", "O", "O", "O", "Ta", "Ta", "Ta", "Ta", "Ta", "Ta", "Ta", "Ta", "Sb", "Sb", "Sb", "Ag", "Ag", "Ag", "Ag", "Ag", "Ag", "Ag", "Ag", "Ag", "Ag", "Ag", "O", "O", "O", "O", "O", "O", "O", "O", "O", "O", "O", "O", "O", "O", "O", "O", "O", "O", "O", "O", "O", "O", "O", "O", "O", "O", "O", "O", "O", "O", "O", "O", "O", "O", "O", "O", "O", "O", "O", "Ta", "Ta", "Ta", "Ta", "Ta", "Ta", "Ta", "Ta", "Ta", "Ta", "Ta", "Ta", "Ta", "K", "K", "K", "K", "K", "K", "K", "K", "K", "K", "K", "K", "K"], "cell": [[5.567, 0.0, 0.0], [0.0, 5.567, 0.0], [-0.010082, -0.280324, 47.549511]], "positions": [[1.409433, 1.084166, 47.411287], [1.520006, 1.160109, 7.579656], [1.534962, 1.037441, 15.393585], [4.302006, 1.420898, 8.047317], [4.32725, 1.343895, 15.834688], [1.360797, 3.870292, 47.407322], [1.257662, 3.942229, 7.578257], [1.23707, 3.820675, 15.42181], [4.039662, 4.203019, 8.045919], [4.013309, 4.121355, 15.85824], [0.255402, 5.560609, 1.951062], [0.329707, 5.437675, 9.767981], [0.277035, 5.362991, 17.578601], [2.498748, 2.790345, 1.964928], [2.41388, 2.657628, 9.771798], [2.463064, 2.491208, 17.581293], [1.221805, 1.5184, 4.132939], [1.241587, 1.386334, 11.97639], [1.214043, 1.282735, 19.77041], [3.990363, 1.162675, 3.669072], [4.019171, 1.094628, 11.459373], [3.99656, 0.973981, 19.380606], [1.574363, 4.302558, 4.135666], [1.536831, 4.166564, 11.978989], [1.48825, 4.028895, 19.649709], [4.364596, 3.940514, 3.676655], [4.314415, 3.874858, 11.461972], [4.271537, 3.784889, 19.360773], [5.240242, 5.496946, 5.859532], [5.226295, 5.390517, 13.670381], [3.13312, 2.707773, 5.855902], [3.142122, 2.603564, 13.666564], [2.969295, 2.531682, 21.506275], [0.020622, -0.019883, -0.013099], [5.563334, 5.465064, 7.812787], [5.55922, 5.367939, 15.622461], [2.779834, 2.681564, 7.812787], [2.781464, 2.57714, 15.625718], [5.565558, 5.515936, 3.908074], [5.561501, 5.414096, 11.719181], [5.568541, 5.303983, 19.532311], [2.790397, 2.733472, 3.908805], [2.778001, 2.630596, 11.719181], [2.755596, 2.516018, 19.537878], [2.789128, 5.51573, 1.914937], [2.771864, 5.435977, 9.755225], [2.771746, 5.333224, 17.576258], [5.557663, 2.722253, 1.921547], [5.553864, 2.64581, 9.764106], [5.545067, 2.556438, 17.59607], [2.787583, 5.499712, 5.870445], [2.784138, 5.392214, 13.683136], [0.007489, 2.721697, 5.861442], [0.002138, 2.615381, 13.674255], [-0.019804, 2.53704, 21.541041], [1.37672, 1.123142, 23.444261], [1.380526, 1.112556, 31.509314], [1.382572, 1.110219, 39.523131], [4.157537, 1.107961, 23.560067], [4.164027, 1.110296, 31.510512], [4.165748, 1.110551, 39.532297], [4.21283, 1.427307, 0.08234], [1.375785, 3.892298, 23.461545], [1.38281, 3.896056, 31.509314], [1.382636, 3.893314, 39.522966], [4.153239, 3.9135, 23.584818], [4.16631, 3.893796, 31.510512], [4.165345, 3.893344, 39.532128], [4.144716, 4.20863, 0.077369], [5.598391, 5.295737, 25.509657], [5.55761, 5.286837, 33.514863], [5.572109, 5.283357, 41.529083], [2.741436, 2.500903, 25.494588], [2.772728, 2.503337, 33.514863], [2.75992, 2.50039, 41.532235], [1.385691, 1.115286, 27.520402], [1.380526, 1.112556, 35.520412], [1.38345, 1.106946, 43.556543], [4.167935, 1.116102, 27.494066], [4.164027, 1.110296, 35.519213], [4.164119, 1.104976, 43.507585], [1.38593, 3.897477, 27.516081], [1.38281, 3.896056, 35.520412], [1.383683, 3.889099, 43.557589], [4.167473, 3.89696, 27.49033], [4.16631, 3.893796, 35.519213], [4.167767, 3.887541, 43.508717], [5.443839, 5.249773, 21.520461], [5.552677, 5.287547, 29.50906], [5.556228, 5.286515, 37.524762], [5.492037, 5.284078, 45.529237], [2.781683, 2.50591, 29.506159], [2.77411, 2.503015, 37.524762], [2.843014, 2.497208, 45.543265], [5.550464, 5.298128, 23.497714], [5.556918, 5.286676, 31.509913], [5.558127, 5.285031, 39.52884], [2.785738, 2.518007, 23.504577], [2.773418, 2.503176, 31.509913], [2.772741, 2.501578, 39.525837], [2.767248, 2.764703, -0.012634], [5.558967, 5.290052, 27.500951], [5.556919, 5.286676, 35.519812], [5.555857, 5.283917, 43.535884], [2.771248, 2.505953, 27.508449], [2.773418, 2.503176, 35.519812], [2.779553, 2.500134, 43.530693], [2.773195, 5.293705, 25.509283], [2.77339, 5.286669, 33.514863], [2.774274, 5.284064, 41.529606], [5.559823, 2.509173, 25.50112], [5.556948, 2.503169, 33.514863], [5.558591, 2.500649, 41.529647], [2.771461, 5.315039, 21.538927], [2.774404, 5.288005, 29.508059], [2.773447, 5.286683, 37.524762], [2.778902, 5.27708, 45.528084], [5.556716, 2.504638, 29.507729], [5.55689, 2.503183, 37.524762], [5.555627, 2.49376, 45.528999]]}}, "run_times": ["r²SCAN relaxation of a strained layer in the DFT code, 4 runs (20 atoms): 28 to 114 s each on 16 vCPUs (Intel Xeon).", "r²SCAN bands and permittivity of a strained layer in the DFT code, 2 runs (20 atoms): 91 to 192 s each on 16 vCPUs (Intel Xeon).", "r²SCAN, HSE06, dielectric-dependent hybrid and spin–orbit levels of a strained layer in the DFT code, 2 runs (20 atoms): 88 to 198 s each on 16 vCPUs (AMD EPYC, Intel Xeon).", "r²SCAN relaxation of the superlattice (120 atoms): 313 s on 16 vCPUs (Intel Xeon)."]}